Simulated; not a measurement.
{"step": "BHCl* → BCl* + H*", "face": "Cu(111)", "about": "Part of a network of reactions for the thermal atomic layer deposition of Cu on itself. The slab was cut from the crystal at rev-vdW-DF2's lattice (a = 3.608 Å), and is 6.2 Å thick, with its lowest 50% of atoms held. In rev-vdW-DF2's tests of this slab with Cl, CO and an adatom, a finer k-mesh than the energies' moved an energy of adsorption by up to 0.02 eV (1.4%), a wider cell (where the site was the same) by 0.03 eV (2.2%), and more held layers by 0.04 eV (3.0%), where the percentages are of those energies' mean size.", "method": "Plane-wave PAW DFT in our DFT code. rev-vdW-DF2 made the structures and vibrations, from starts that learned potentials proposed, and r²SCAN+rVV10, optB88-vdW and RPBE are single points on those structures. optB88-vdW is close kin to rev-vdW-DF2, so their agreement shows little, and RPBE has no dispersion, so it binds large fragments too weakly. A star marks what is adsorbed. Each fragment is alone in its cell on a clean face, where a film that grows is crowded and rough. Energies are electronic, with no zero-point energy unless they say so. The slab is Cu64, with its lowest 32 atoms held, in a cell of 0.90 nm² by 22.5 Å, with a dipole correction. Its k-mesh is 2×2 shifted for structures and 4×4 shifted for energies, which are extrapolated from a Gaussian smearing of 0.2 eV. Each energy had a search for lower electronic states. rev-vdW-DF2's also tested for a magnet, and the other methods have spin only where it found one. Wavenumbers are with the slab held still, so by the reduced mass the stretch of a bond to one of its atoms is too low, by up to about half where that atom is much the lighter. Reactants and products are each at their lowest found, and apart, from runs that aren't among those timed here. Atoms count as bonded within 1.22 times the sum of their covalent radii plus 0.1 Å, and hollows of different stacking aren't told apart.", "search": "The learned potential PET-MAD began 18 scans and 40 guesses with the bonds half made, and refined the lowest, which it also tried at 24 other places. Another learned potential climbed from 32 copies of the lowest tops. DFT tried 4 of the lowest paths, and a lower one may exist. Moves between sites and conformers are taken to be faster than the step. One calculator jumped between all these structures, which is the likely cause of any warning on its trajectory's energy.", "known_errors": ["Against 15 barriers of small molecules on Ru, Rh, Ir and NiAl, derived from measurements (three are those of functionals that match molecular beams, one of them RPBE), the mean absolute error was 0.41 eV (46% of the mean size) in rev-vdW-DF2, 0.50 (55%) in r²SCAN+rVV10, 0.35 (39%) in optB88-vdW and 0.16 (18%) in RPBE. On average rev-vdW-DF2 put the 7 from the gas 0.56 eV (77%) too low, the 5 splittings on the surface 0.29 eV (31%) too low and the 3 recombinations 0.28 eV (22%) too high. In rev-vdW-DF2, 29 differences between them of over 0.2 eV (0.87 on average) were 58% off, and 86% had the right sign. So rev-vdW-DF2 missed our pass mark (0.2 eV and 25%, with differences under 50% off and 85% right in sign). RPBE met it. Trends between faces are barely tested. No measured case had a halogen, a precursor or a large ligand, or was on Mo or a silicide.", "A random 162 steps were searched again on PET-MAD alone, about three times as hard and from another seed. In rev-vdW-DF2 its top was over 0.1 eV lower (about 14% of a typical barrier) in 24, and that much higher in 11. Only 10 of the lower ones were converged saddles that lead to the products, and those were at most 0.5 eV lower.", "As a test of the program alone, VASP made r²SCAN+rVV10 single points on the same structures for 1099 steps of smaller fragments without spin. Its barriers differed from our DFT code's by a mean 0.004 eV (0.6% of their mean size), and by at most 0.03."], "outcome": "The top is a saddle that was converged on DFT's forces, with a negative curvature along its mode. DFT relaxations from its two sides gave the structures before and after it. Those could stop at 0.05 eV/Å, so either may be a shelf and no true minimum.", "top_above_the_reactants_eV": {"rev-vdW-DF2": 0.36, "r²SCAN+rVV10": 0.34, "optB88-vdW": 0.4, "RPBE": 0.35, "range": "0.06 eV, 17% of their mean size (0.06 eV without RPBE)"}, "reaction_energy_eV": {"rev-vdW-DF2": -0.04, "r²SCAN+rVV10": -0.09, "optB88-vdW": -0.01, "RPBE": -0.07, "range": "0.08 eV, of values near zero (0.08 eV without RPBE)", "signs": "too near zero to tell"}, "rates": {"about": "By transition-state theory, at kT/h over the highest in free energy of the top and the two sides, with no tunnelling, diffusion or count of equivalent paths. Where two fragments meet, a constant is per site, and is to be multiplied by both coverages. The adsorbate's atoms vibrate harmonically on a rigid slab, with imaginary modes and those under 50 cm⁻¹ raised to that, which understates the entropy of what is loosely bound.", "°C": [200, 300, 400], "forward": {"rev-vdW-DF2_zero_point_change_to_the_top_eV": -0.1, "rev-vdW-DF2_prefactor_over_the_top_at_300_°C_per_s": "6.3e+12", "log10_rate_constant_per_s": {"rev-vdW-DF2": [9.9, 10.5, 10.9], "r²SCAN+rVV10": [10.1, 10.6, 11.0], "optB88-vdW": [9.5, 10.1, 10.6], "RPBE": [10.0, 10.6, 10.9], "range": [0.6, 0.5, 0.4], "range_without_RPBE": [0.6, 0.5, 0.4]}}, "backward": {"rev-vdW-DF2_zero_point_change_to_the_top_eV": -0.05, "rev-vdW-DF2_prefactor_over_the_top_at_300_°C_per_s": "1.1e+13", "log10_rate_constant_per_s": {"rev-vdW-DF2": [9.2, 10.0, 10.5], "r²SCAN+rVV10": [8.8, 9.6, 10.2], "optB88-vdW": [9.1, 9.8, 10.3], "RPBE": [9.0, 9.8, 10.3], "range": [0.4, 0.4, 0.3], "range_without_RPBE": [0.4, 0.4, 0.3]}}}, "in_rev-vdW-DF2": {"apart": {"BHCl*": "B to 3 Cu; H to 1 Cu", "BCl*": "B to 3 Cu", "H*": "H to 3 Cu"}, "along_the_path": {"before": {"eV_against_the_top_on_the_structures_mesh": -0.36, "parting_B1–H2_Å": 1.28, "bonded": "B to 3 Cu; H to 1 Cu"}, "top": {"eV_against_the_top_on_the_structures_mesh": 0.0, "parting_B1–H2_Å": 1.82, "bonded": "B to 3 Cu; H to 2 Cu"}, "after": {"eV_against_the_top_on_the_structures_mesh": -0.31, "parting_B1–H2_Å": 2.82, "bonded": "B to 3 Cu; H to 3 Cu"}}, "at_the_top": {"bonds_to_the_slab_Å": {"B1–Cu(s)": [2.01, 2.06, 2.09], "H2–Cu(s)": [1.62, 1.84]}, "own_bonds_Å": {"B1–Cl3": 1.74}, "bader_charge_e": -0.22, "bader_charges_e": {"B1": 0.65, "H2": -0.2, "Cl3": -0.68}, "work_function_eV": {"clean": 5.02, "with_it": 4.99}, "d_band_centre_of_the_bonded_atoms_when_clean_eV": -2.44, "largest_move_of_a_slab_atom_Å": 0.09, "wavenumbers_cm-1": "629i 64 81 218 253 307 566 897 1370", "structure_Å": "B1 0.00 0.00 1.44; H2 -0.99 -1.51 1.20; Cl3 0.01 0.21 3.17; Cu(s) 1.35 0.82 0.07; Cu(s) -1.19 0.91 0.02; Cu(s) 0.13 -1.43 0.04; Cu(s) -2.43 -1.39 0.06"}}, "run_times": ["a search for a fragment's poses with the learned potential PET-MAD (67 atoms): 117 s on 16 vCPUs (AMD EPYC).", "a search for a step's saddles with the learned potential PET-MAD (67 atoms): 613 s on 16 vCPUs (AMD EPYC).", "rev-vdW-DF2 search for a saddle and its ends in our DFT code, with the learned potential PET-MAD choosing the steps, 2 runs (67 atoms): 262 to 521 s each on 16 vCPUs (AMD EPYC).", "rev-vdW-DF2 relaxation of a slab in our DFT code (64 atoms): 33 s on 16 vCPUs (AMD EPYC).", "rev-vdW-DF2 single point on a slab in our DFT code, with a search for lower electronic states, 3 runs (64 to 67 atoms): 61 to 416 s each on 16 vCPUs (AMD EPYC, Intel Xeon).", "r²SCAN+rVV10 single point on a slab in our DFT code, with a search for lower electronic states, 2 runs (64 to 67 atoms): 156 to 270 s each on 16 vCPUs (AMD EPYC).", "optB88-vdW single point on a slab in our DFT code, with a search for lower electronic states, 2 runs (64 to 67 atoms): 51 to 55 s each on 16 vCPUs (AMD EPYC).", "RPBE single point on a slab in our DFT code, with a search for lower electronic states, 2 runs (64 to 67 atoms): 42 to 44 s each on 16 vCPUs (AMD EPYC).", "searches for saddles and their ends with a learned potential, and not DFT (67 atoms): 10 s on one shared H100.", "rev-vdW-DF2 force constants of an adsorbate by finite differences in our DFT code (67 atoms): 375 s on 16 vCPUs (Intel Xeon)."]}